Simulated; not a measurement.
{"formula": "Rb2BeMnS4", "space_group": "Fddd", "property": "refractive index and optical absorption", "method": {"name": "r²SCAN+rVV10 by independent particles, moved to HSE06's gap, without excitons, local fields, phonons or spin–orbit coupling", "program": "dft", "known_error": "We have no test on magnets, and in our tests on 54 other crystals with direct gaps over 1.2 eV, it missed the refractive index measured below the gap by 3% on average."}, "notes": ["The onsets share the error of HSE06's gap. In our tests on 44 magnetic insulators of 3d metals, HSE06 missed the measured gap, mostly an edge of absorption, by 0.7 eV on average, and was usually too wide.", "The remaining notes are on the crystal's structure and ground state.", "Without a U, the gap in r²SCAN+rVV10 of a compound with moments on an open d shell can be several times too narrow.", "r²SCAN+rVV10 can choose the wrong magnetic order, or give one to a crystal that really has none."], "caution": "Some of these results are doubtful; see the notes after them.", "values": {"refractive_index_at_long_wavelengths": 2.25, "electronic_permittivity": 5.1, "refractive_index_at_589_nm": 2.16, "refractive_index_at_589_nm_by_polarisation": {"along a": 2.93, "along b": 1.82, "along c": 1.73}, "birefringence_at_long_wavelengths": 0.321, "birefringence_at_589_nm": 1.229, "abbe_number": null, "onset_of_direct_absorption_at_1_per_μm_eV": 1.57, "onset_above_band_gap_eV": 0.1, "onset_of_direct_absorption_at_10_per_μm_eV": 1.85, "direct_absorption_at_589_nm_per_μm": 6.0, "efficiency_of_an_ideal_solar_cell_0.5_μm_thick_by_direct_absorption_percent": 28.4}, "structure": {"origin_choice": 2, "cell": {"a": 5.614, "b": 12.581, "c": 23.128}, "sites": [["Rb", "16g", 0.125, 0.125, 0.3023], ["Be", "8a", 0.125, 0.125, 0.125], ["Mn", "8b", 0.125, 0.125, 0.625], ["S", "32h", 0.1142, 0.2844, 0.4246]], "relaxed_in": "r²SCAN+rVV10", "starting_structure": "a calculated one from the Alexandria database"}, "ground_state": {"method": "r²SCAN+rVV10", "program": "dft", "energy_above_hull_meV_per_atom": 68, "magnetic_order": "antiferromagnetic"}, "notes_on_the_results": {"notes": ["Every transition is moved up by 0.75 eV, which makes the least direct gap 1.48 eV, as in HSE06. That is also its band gap, to within 0.02 eV.", "The transition across r²SCAN+rVV10's least direct gap is forbidden or nearly so: its Kane energy 2|p|²/m is under 0.01 eV. No transition at that point up to 3.0 eV higher has a mean Kane energy of 1 eV.", "Some polarisation reaches 1 per μm at 1.55 eV, and at 1.65 eV all of them do, a spread of 0.11 eV. By axis, it is first reached at 1.57 eV along a, 1.58 eV along b and 1.57 eV along c.", "Up to 8 eV, the mean ε₂, smoothed by 0.1 eV, has 5 peaks, of which the lowest in energy and the most prominent are 2.4 at 1.9 eV, 3.9 at 2.9 eV, 3.8 at 4.0 eV and 2.6 at 6.0 eV.", "Light of 589 nm lies above the direct gap, so the index there is the real part of a complex one, which we haven't tested and which can change fast with the wavelength. The mean index doesn't rise from 656 nm to 486, where it is 2.60 and 2.58, so it has no Abbe number.", "The mean indices, the absorption, its onsets and the efficiency are from n and k averaged over the three principal polarisations, whose permittivities are the eigenvalues of the complex tensor. The electronic permittivity is the mean of those eigenvalues in the static limit, and so needn't be the mean index squared. At 589 nm the three polarisations have indices of 1.72, 1.81 and 2.94, and coefficients 4πk/λ of 4.1, 12 and 2.0 per μm. Where the polarisations differ much, a real film or powder can be far from their mean, depending on its grains' size and orientation.", "Sunlight (AM1.5G) offers 30.1 mA/cm² above the band gap of 1.47 eV, of which a film 500 nm thick on a mirror, with no reflection at its front, absorbs 26.4. With only the radiative loss of a perfect absorber with that gap, a film's efficiency would be 28.4%. That is as uncertain as the absorption near the edge.", "The shift exceeds the gap that it corrects, so the strength of the absorption near the edge is uncertain. Where that absorption is strong, the index is uncertain too, even at long wavelengths. In a magnet one shift for all transitions is crude, and those within an ion's own shell, which colour many such crystals, are missing. Its magnetic order, with its orbitals, has less symmetry than the given structure, and so adds to any difference between polarisations. Domains, or warmth, would average that part out.", "The order of its spins splits polarisations that the given structure makes alike, so the spread of the onsets is unsure, and the birefringence may owe something to that order."]}, "run_times": {"this_property": ["HSE06 single point with band energies (32 atoms, 12 k-points, bands at 9 k-points, spin-polarised): 1.9 min on 32 vCPUs (Intel Xeon).", "r²SCAN+rVV10 single point with independent-particle optics (32 atoms, 60 k-points, 30-point k-mesh for the optics, 286 bands, k·p interpolation between the k-points, spin-polarised): 3.4 min on 16 vCPUs (Intel Xeon).", "r²SCAN+rVV10 single point with independent-particle optics (32 atoms, 60 k-points, 1 k-point for the optics, 68 empty bands, spin-polarised): 2.8 min on 16 vCPUs (Intel Xeon).", "Together these used 2.7 vCPU-hours."]}}